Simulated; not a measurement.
{"formula": "BiSe2", "space_group": "C2/m", "property": "point defect", "of": {"defect": "As on Se's site", "site": ["Se", "4i", 0.3903, 0, 0.9299]}, "method": {"name": "r²SCAN+rVV10 supercell at one k-point, searched from several starting structures in PBEsol, corrected for its size, and set against HSE06's band edges", "program": "VASP 6.6.1, with our DFT code for the band edges and the permittivity, and pydefect 0.10.1 for the correction", "known_error": "Twenty-four acceptors' levels were 0.26 eV from measured ones on average, and mostly too deep; formation energies were 0.5 eV off for Schottky and Frenkel pairs, nearly all in halides, and a like calculation of neutral oxygen vacancies was 0.8 eV off."}, "notes": ["Charges from +3 to −1 were calculated, in a supercell of 48 atoms whose images lie 11.5 Å apart. There, at one mean-value k-point, away from Γ, VASP relaxed 19 defect structures with PBEsol, and then, with r²SCAN+rVV10, the best at each charge that the defect held. A relaxation stops, often at its first step in the second functional, once it is predicted to gain under 4 meV more in the first or 8 meV in the second, and that gain is counted. One that runs out of steps may have up to 50 meV left. The size correction (after Kumagai and Oba) uses a static permittivity of 13 to 93 by axis. Of two sites it is on the one that is lowest at a charge of −1, by 0.50 eV in PBEsol. Its other charges were started only there, and on another site its levels may differ.", "Only the nearest neighbours are listed, so longer bonds may be left out.", "The remaining notes are on the crystal's structure and ground state.", "The ground state's two gaps alone don't show whether spin–orbit coupling has inverted the bands.", "Without spin–orbit coupling, the gap in r²SCAN+rVV10 of a compound of Pb, Bi or Po can be far wider than the real one, as it is in PbTe and Bi₂Te₃.", "With spin–orbit coupling a gap in r²SCAN+rVV10 is usually too narrow, unless the bands are inverted, so it needn't be nearer the real one than the gap without."], "caution": "Some of these results are doubtful; see the notes after them.", "values": {"host_band_gap_eV": 1.03, "stable_charges": [3, -1], "transition_levels": [{"charges": "+3/-1", "above_valence_band_eV": 0.39, "below_conduction_band_eV": 0.64}], "formation_energy_with_fermi_level_at_valence_band_top_eV": {"+3": 0.1, "+2": 1.02, "+1": 1.2, "-1": 1.65}, "formation_energy_with_fermi_level_in_mid_gap_eV": 1.13, "growth_for_these_energies": {"favours_the_defect": "most", "chemical_potentials_from_elements_at_0_K_eV": {"As": -0.34, "Se": 0.0}, "in_equilibrium_with": ["the phases into which the crystal would decompose, in its place", "elemental Se", "solid As₂Se₃ from the Materials Project"]}}, "structure": {"cell": {"a": 11.213, "b": 4.103, "c": 8.035, "beta": 107.4}, "sites": [["Bi", "4i", 0.1013, 0, 0.3275], ["Se", "4i", 0.351, 0, 0.3911], ["Se", "4i", 0.3903, 0, 0.9299]], "relaxed_in": "r²SCAN+rVV10", "starting_structure": "a calculated one from the Alexandria database"}, "ground_state": {"method": "r²SCAN+rVV10", "program": "our DFT code", "energy_above_hull_meV_per_atom": 37, "magnetic_order": "none"}, "notes_on_the_results": {"notes": ["Aligned by the mean electrostatic potential, HSE06's valence-band top lies 0.18 eV below r²SCAN+rVV10's, and its conduction-band bottom 0.08 eV above r²SCAN+rVV10's, whose gap is 0.77 eV with the supercell's settings. These values leave out spin–orbit coupling, which narrows the ground state's gap by 0.50 eV. Unless it is said below, a deep level stays put while those edges move, so its depth changes by that edge's shift.", "The level (+3/−1) takes more than one electron at once (negative U), and there the charge +2 lies 0.53 eV higher, +1 lies 0.32 eV higher and 0 lies 0.20 eV higher with its hole self-trapped (and its self-interaction taken out).", "At a charge of −1, it has 1 Se at 2.43 Å and 2 Bi at 2.82 Å, where Se had 1 Se at 2.38 Å and 2 Bi at 2.93 Å. At a charge of +3, it has 3 Se at 2.37 to 2.57 Å, where Se had 1 Se at 2.38 Å, and lies 1.8 Å off the site, and one Se atom has moved 1.9 Å towards the defect's site.", "At a charge of +1 it or the atoms near it can rearrange, but the best such structure that was found misses being stable by 0.32 eV where it comes nearest: it has 2 Se at 2.42 to 2.52 Å and 1 Bi at 2.84 Å, where Se had 1 Se at 2.38 Å and 1 Bi at 2.93 Å, and lies 0.9 Å off the site, and 2 Se atoms have moved 0.9 to 1.0 Å towards the defect's site.", "These energies put the crystal 37 meV per atom above its competing phases of other formulas, so it is taken as level with them, which narrows the chemical potentials' range or fixes them.", "The following capture's numbers are only for information, and aren't settled, since one of its two states is never stable. At a charge of 0 the defect can capture an electron from the conduction-band bottom, which frees 0.84 eV. The atoms then move, by 5.0 amu^½ Å in mass-weighted distance, and give 0.34 eV to phonons, so the emission peaks at 0.50 eV. Of that relaxation, 0.10 eV is the correction for the cell's size, mostly for the ions' polarisation beyond it. The motion and its forces are only those within the cell. By the forces that set off that motion, the phonons' mean energy is 15 meV, and so the Huang–Rhys factor is 23. That makes the band 0.17 eV wide at half its height in the cold, and 0.32 eV at 300 K. The two states' parabolas cross 0.18 eV up, which is the classical barrier to capture without light. Any error in HSE06's gap passes into these energies. This capture is at the level (0/−1), 0.18 eV above the valence-band top and 0.84 eV below the conduction-band bottom. That isn't among the levels above, since the state at a charge of 0 misses being stable by 0.20 eV where it comes nearest. In that state the hole traps itself. 26% of its orbital is on one As, with 15% on one Bi and 22% in all on two Se, up to 5.6 Å away. The As's bond to Se, of 2.43 Å, shortens by 0.07 Å, and its 2 bonds to Bi, of 2.82 Å, lengthen by between 0.02 and 0.11 Å.", "With the Fermi level at the valence-band top, the formation energy is 1.46 eV at a charge of 0. By these runs that charge is never stable.", "The remaining notes are on the crystal's structure and ground state.", "The crystal's relaxation moved far from the starting structure.", "The crystal's relaxation began in space group P-1 with 6 atoms in the primitive cell, and ended within 0.03 Å of the higher symmetry of space group C2/m.", "Another structure of this formula, one from the Materials Project in space group C2/m too but with its atoms arranged differently, lies 22 meV per atom below the crystal."]}, "run_times": {"this_property": ["Our DFT code, r²SCAN single point, 2 runs (6 atoms): 9 s (64 k-points) and 16 s (216 k-points) on 4 vCPUs (AMD EPYC).", "Our DFT code, r²SCAN single point with band energies (6 atoms, 160 k-points, bands at 371 k-points): 13 s on 16 vCPUs (AMD EPYC).", "Our DFT code, r²SCAN single point with band energies, 4 runs (6 atoms, 160 k-points): from 15 s (bands at 45 k-points) to 19 s (bands at 15 k-points) on 4 vCPUs (AMD EPYC), summing to 71 s.", "Our DFT code, HSE06 single point with band energies (6 atoms, 105 k-points, bands at 8 k-points): 3.0 min on 16 vCPUs (AMD EPYC).", "Our DFT code, r²SCAN single point with band energies (6 atoms, 120 k-points, bands at 4 k-points): 11 s on 4 vCPUs (AMD EPYC).", "Our DFT code, r²SCAN DFPT Γ-point phonons, permittivity and Born charges with their ground state (6 atoms, 160 k-points, 972-point k-mesh for the density and further k-points of its own for the field's response): 88 s on 16 vCPUs (AMD EPYC).", "pydefect, finite-size charge corrections, 46 runs: 2 to 3 s each on 4 vCPUs, summing to 1.9 min.", "Its runs, timed or not, include those on the perfect crystal, and any on an element, but not those behind its hull of competing phases."]}}